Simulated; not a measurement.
{"material": "amorphous Si₅₉B₂₉Al₇Ba₅ oxide", "family": "silicate glasses and oxynitrides", "design": {"base": "Si", "second": "B", "second_percent": 29, "third": "Al", "third_percent": 7, "fourth": "Ba", "fourth_percent": 5, "nitrogen": 0}, "nominal_atomic_percent": {"Al": 2.53, "B": 10.47, "Ba": 1.81, "O": 63.9, "Si": 21.3}, "method": "One cell of this glass, which learned potentials quenched from the melt and DFT then relaxed. One cell's values scatter about the glass's. Springs kept the hot anions from pairing. So fast a quench leaves more disorder than a real glass has, and the composition may really crystallise or unmix. VASP then calculated the cells in r²SCAN+rVV10 at one k-point, without spin. A learned potential proposes how the ions follow a strain or a field, and directions in which it slides are pinned. That can leave one cell's modulus a fifth too high. The moduli are Voigt's averages, an upper bound. Neighbours are counted within 1.32 times the cation's usual distance to its three nearest anions, and their means are over the cations. The mean bond length averages each kind of bond's median. The formation energy is from the elements' crystals and molecules, with no correction. The electrons' responses are plain r²SCAN's. The spectrum is of independent electrons on a finer mesh, with the empty bands raised by HSE06's shift. Tauc's line is fitted where α is 30,000 to 200,000 per cm, and no gap is given where it ends well below the cells' lowest transitions. The index is at 633 nm, from ε∞ in a finite field, with that spectrum's dispersion.", "check_against_measurements": {"summary": "Against measurements on dense films and bulk glasses of oxides and oxynitrides, this method's mean error, and its root-mean-square error in a change, were: density 1% low and 5% (45 cases); Young's modulus 18% low and 21% (29 cases); index 1% high and 3% (34 cases); dielectric constant κ 3% low and 37% (76 cases); Tauc gap 13% low and 23% (31 cases, and 1 with no value). Over amorphous materials of all sorts, they were 1% high and 2% for 50 bond lengths, and 1% high and 13% for 53 coordination numbers. No formation energy or thermal conductivity was compared.", "properties": {"density": {"bar": "met", "least_change_taken_as_resolved": "12%"}, "Young's modulus": {"bar": "missed, with an error in a change of 21% (23% among films), against a bar of 11% and 64% for predicting no change", "least_change_taken_as_resolved": "26%"}, "refractive index": {"bar": "missed, with an error in a change of 4.1% among films, against a bar of 3.5% and 19% for predicting no change", "least_change_taken_as_resolved": "7%"}, "dielectric constant κ": {"bar": "missed, with an error in a change of 37% (45% among films), against a bar of 15% and 90% for predicting no change", "least_change_taken_as_resolved": "57%"}, "Tauc gap": {"bar": "missed, with an error in a change of 23%, against a bar of 9% and 39% for predicting no change", "least_change_taken_as_resolved": "26%"}, "mean bond length": {"bar": "missed, with an error in a change of 2.7% among films, against a bar of 2% and 22% for predicting no change", "least_change_taken_as_resolved": "4%"}, "mean coordination number": {"bar": "missed, with an error in a change of 13% (15% among films), against a bar of 10% and 69% for predicting no change", "least_change_taken_as_resolved": "17%"}}}, "atoms_in_the_cell": {"Al": 3, "B": 11, "Ba": 1, "O": 66, "Si": 22}, "density_g_per_cm3": 2.216, "youngs_modulus_gpa": 44.565, "mean_coordination": 3.703, "mean_bond_length_angstrom": 1.613, "formation_energy_ev_per_atom": -2.877, "static_dielectric_constant": 4.421, "refractive_index": 1.472, "tauc_gap_ev": 7.56, "bulk_modulus_gpa": 29.849, "shear_modulus_gpa": 17.809, "electronic_dielectric_constant": 2.142, "hse06_gap_between_levels_at_gamma_ev": 6.208, "failures": [], "structure_from_the_learned_potential": {"cubic_cell_side_angstrom": 11.483, "positions_angstrom": {"Al": [[1.839, 3.516, 4.371], [7.804, 3.145, 11.33], [7.326, 4.099, 2.702]], "B": [[6.089, 11.214, 2.297], [11.435, 2.505, 7.795], [2.463, 0.853, 5.445], [9.038, 8.478, 6.55], [5.077, 10.229, 10.416], [4.699, 3.793, 3.945], [0.408, 9.015, 0.342], [2.27, 2.751, 8.635], [3.129, 0.948, 1.18], [1.866, 4.681, 1.842], [3.956, 0.306, 3.507]], "Ba": [[10.468, 2.461, 2.17]], "O": [[9.843, 8.068, 5.515], [2.138, 0.169, 0.644], [5.837, 3.517, 3.502], [1.259, 5.604, 10.168], [3.559, 4.055, 4.387], [9.105, 8.73, 2.63], [1.047, 9.741, 10.867], [3.765, 9.975, 10.772], [0.788, 4.588, 5.221], [5.107, 11.089, 3.238], [1.471, 3.65, 2.631], [5.279, 7.343, 5.963], [0.417, 7.754, 3.796], [0.893, 8.437, 6.184], [6.855, 8.4, 4.088], [2.513, 4.446, 0.652], [0.155, 10.714, 8.03], [9.512, 9.225, 7.588], [1.65, 5.977, 2.245], [10.709, 3.085, 6.803], [6.805, 5.551, 1.887], [7.567, 3.751, 6.271], [9.108, 2.161, 10.731], [8.163, 2.162, 8.298], [10.51, 8.917, 0.337], [6.242, 2.551, 10.953], [1.81, 1.901, 4.936], [10.62, 6.742, 1.764], [8.481, 4.763, 8.454], [2.169, 0.293, 6.666], [8.329, 7.357, 0.566], [6.079, 3.711, 8.537], [5.943, 9.222, 10.063], [7.087, 10.291, 2.263], [3.868, 4.819, 9.811], [7.335, 6.004, 5.039], [8.609, 4.109, 3.865], [5.14, 7.231, 8.606], [8.081, 3.137, 1.518], [0.188, 5.302, 7.73], [10.068, 0.997, 3.889], [3.576, 2.813, 8.193], [10.184, 6.244, 9.748], [2.2, 0.139, 9.396], [11.126, 10.173, 4.641], [1.929, 3.103, 9.918], [9.773, 5.3, 5.893], [2.464, 9.517, 7.985], [0.735, 7.645, 8.677], [4.466, 5.122, 7.21], [5.926, 6.817, 11.169], [1.315, 2.539, 7.706], [3.527, 0.254, 4.786], [7.953, 5.07, 10.949], [7.674, 7.176, 9.351], [8.485, 10.425, 4.53], [10.843, 1.951, 8.865], [5.576, 0.016, 10.442], [9.293, 11.425, 9.044], [6.129, 0.752, 1.408], [2.907, 7.118, 7.173], [9.781, 0.108, 6.429], [3.94, 1.626, 0.32], [3.275, 1.005, 2.538], [7.725, 8.105, 6.582], [1.141, 8.375, 1.314]], "Si": [[7.177, 6.222, 0.52], [9.318, 1.551, 9.259], [9.618, 7.954, 1.318], [1.739, 10.969, 7.964], [4.461, 6.739, 7.221], [6.797, 7.473, 5.407], [4.517, 4.105, 8.472], [8.369, 4.784, 5.29], [1.737, 8.163, 7.508], [2.316, 10.748, 10.772], [7.539, 3.568, 7.861], [0.613, 7.192, 2.313], [11.303, 8.618, 5.016], [10.051, 10.736, 7.777], [5.494, 1.265, 0.007], [8.618, 5.884, 9.581], [9.884, 11.251, 4.829], [2.424, 4.522, 10.532], [0.203, 6.179, 9.077], [6.148, 7.651, 9.774], [7.873, 9.459, 3.404], [11.155, 4.591, 6.353]]}}, "structure_relaxed_by_dft": {"cubic_cell_side_angstrom": 11.466, "positions_angstrom": {"Al": [[1.815, 3.502, 4.362], [7.79, 3.164, 11.306], [7.314, 4.097, 2.697]], "B": [[6.103, 11.228, 2.297], [11.418, 2.494, 7.775], [2.44, 0.855, 5.443], [9.018, 8.453, 6.549], [5.075, 10.222, 10.383], [4.688, 3.783, 3.947], [0.408, 9.004, 0.336], [2.276, 2.718, 8.63], [3.137, 0.974, 1.182], [1.854, 4.658, 1.841], [3.963, 0.332, 3.512]], "Ba": [[10.435, 2.442, 2.133]], "O": [[9.826, 8.051, 5.509], [2.156, 0.181, 0.647], [5.83, 3.519, 3.506], [1.252, 5.566, 10.157], [3.538, 4.028, 4.373], [9.108, 8.73, 2.632], [1.048, 9.743, 10.854], [3.763, 9.969, 10.744], [0.789, 4.594, 5.212], [5.121, 11.109, 3.24], [1.448, 3.618, 2.622], [5.258, 7.319, 5.936], [0.416, 7.756, 3.785], [0.886, 8.423, 6.188], [6.856, 8.384, 4.068], [2.515, 4.429, 0.658], [0.151, 10.677, 8.05], [9.497, 9.191, 7.593], [1.635, 5.949, 2.255], [10.692, 3.08, 6.782], [6.785, 5.543, 1.881], [7.569, 3.737, 6.242], [9.086, 2.179, 10.707], [8.147, 2.138, 8.272], [10.491, 8.907, 0.332], [6.23, 2.579, 10.914], [1.771, 1.896, 4.937], [10.595, 6.723, 1.756], [8.483, 4.736, 8.44], [2.136, 0.276, 6.651], [8.304, 7.36, 0.569], [6.079, 3.71, 8.506], [5.935, 9.212, 10.023], [7.108, 10.309, 2.267], [3.868, 4.797, 9.79], [7.315, 5.989, 5.022], [8.616, 4.115, 3.839], [5.136, 7.204, 8.574], [8.057, 3.133, 1.51], [0.185, 5.294, 7.72], [10.04, 1.02, 3.911], [3.586, 2.776, 8.187], [10.173, 6.225, 9.745], [2.198, 0.161, 9.382], [11.106, 10.167, 4.652], [1.938, 3.072, 9.915], [9.755, 5.305, 5.89], [2.465, 9.501, 7.988], [0.736, 7.631, 8.684], [4.442, 5.095, 7.184], [5.912, 6.81, 11.136], [1.318, 2.529, 7.695], [3.528, 0.282, 4.793], [7.943, 5.069, 10.932], [7.666, 7.157, 9.322], [8.476, 10.406, 4.551], [10.82, 1.945, 8.848], [5.571, 0.031, 10.421], [9.275, 11.392, 9.063], [6.137, 0.774, 1.391], [2.89, 7.095, 7.17], [9.767, 0.105, 6.453], [3.945, 1.656, 0.319], [3.285, 1.028, 2.54], [7.702, 8.085, 6.57], [1.14, 8.343, 1.296]], "Si": [[7.157, 6.221, 0.517], [9.298, 1.539, 9.246], [9.6, 7.948, 1.315], [1.73, 10.95, 7.962], [4.443, 6.714, 7.197], [6.778, 7.459, 5.388], [4.515, 4.08, 8.45], [8.364, 4.78, 5.268], [1.731, 8.15, 7.51], [2.318, 10.744, 10.755], [7.537, 3.549, 7.832], [0.61, 7.172, 2.309], [11.285, 8.607, 5.013], [10.031, 10.702, 7.794], [5.496, 1.285, 11.459], [8.61, 5.867, 9.558], [9.866, 11.248, 4.848], [2.429, 4.497, 10.521], [0.206, 6.162, 9.072], [6.14, 7.641, 9.739], [7.876, 9.456, 3.406], [11.136, 4.59, 6.343]]}}, "run_times": ["melt and quench on the learned potential PET-MAD-S 1.6, 6 runs (97 to 103 atoms): 4,798 to 6,744 s each on 4 vCPUs (AMD EPYC).", "r²SCAN+rVV10 relaxation in VASP, 6 runs (97 to 103 atoms): 221 to 940 s each on 16 vCPUs (AMD EPYC, Intel Xeon).", "r²SCAN response to a field in VASP, 4 runs (97 to 103 atoms): 911 to 1,938 s each on 16 vCPUs (AMD EPYC, Intel Xeon).", "r²SCAN response to a field in VASP (again, by damped steps, as the Born charges had missed their sum rule), 2 runs (97 to 102 atoms): 969 to 1,931 s each on 16 vCPUs (AMD EPYC, Intel Xeon).", "r²SCAN+rVV10 force constants in VASP, 4 runs (97 to 103 atoms): 334 to 624 s each on 16 vCPUs (AMD EPYC, Intel Xeon).", "r²SCAN+rVV10 elastic constants in VASP, 6 runs (97 to 103 atoms): 726 to 1,153 s each on 16 vCPUs (AMD EPYC, Intel Xeon).", "HSE06 levels in VASP, 4 runs (97 to 103 atoms): 145 to 246 s each on 16 vCPUs (AMD EPYC, Intel Xeon).", "r²SCAN optical spectrum in VASP, 4 runs (97 to 103 atoms): 414 to 450 s each on 16 vCPUs (AMD EPYC, Intel Xeon)."]}